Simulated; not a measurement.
{"formula": "BaLaBi2Se6", "space_group": "P2_1/c", "property": "effective masses", "method": {"name": "r²SCAN+rVV10 without spin–orbit coupling or phonons, as the bare bands' conductivity masses, averaged over each edge's carriers at 300 K", "program": "The DFT code and BoltzTraP2 26.3.1", "known_error": "Without spin–orbit coupling, masses in compounds of Tl, Pb, Bi, Po or At can be far off, and in our tests on two lead chalcogenides were about four times the measured ones or more."}, "notes": ["A carrier's mass is the harmonic mean over directions.", "The distance to the next band is the least at one k-point, among the states within 0.1 eV of the edge.", "Spin–orbit coupling on its heavy atoms can change the masses markedly.", "Spin–orbit coupling splits a degenerate valence top, and can make the holes' density-of-states mass lighter.", "Coordinates of k are in the reciprocal axes of the conventional cell.", "The remaining notes are on the crystal's structure and ground state.", "Without spin–orbit coupling, the gap in r²SCAN+rVV10 of a compound of Pb, Bi or Po can be far wider than the real one, as it is in PbTe and Bi₂Te₃.", "With spin–orbit coupling a gap in r²SCAN+rVV10 is usually too narrow, so it needn't be nearer the real one than the gap without."], "caution": "The crystal's structure or ground state is in some doubt; see the notes after the results.", "structure": {"cell": {"a": 4.339, "b": 15.377, "c": 17.187, "beta": 92.87}, "sites": [["Ba", "4e", 0.2469, 0.2144, 0.3304], ["La", "4e", 0.2126, 0.1272, 0.5926], ["Bi", "4e", 0.2339, 0.6235, 0.4702], ["Bi", "4e", 0.2621, 0.5194, 0.701], ["Se", "4e", 0.1809, 0.5396, 0.2006], ["Se", "4e", 0.2116, 0.0802, 0.9104], ["Se", "4e", 0.2602, 0.1672, 0.1318], ["Se", "4e", 0.2624, 0.7088, 0.021], ["Se", "4e", 0.2708, 0.6749, 0.7818], ["Se", "4e", 0.3233, 0.0139, 0.4438]], "relaxed_in": "r²SCAN+rVV10", "starting_structure": "a guess, made by putting other elements into another crystal's structure, and relaxing or resizing it with learned potentials"}, "values": {"electron_mass_mₑ": 0.34, "electron_masses_by_direction_mₑ": {"at 17° from the normal to the bc plane": 0.14, "at 17° from c": 0.67, "along b": 30}, "electron_density_of_states_mass_mₑ": 1.3, "effective_density_of_conduction_states_at_300_K_per_cm3": 3.7e+19, "conduction_bottom_at": "near k = (0.01, 0.02, 0.44)", "distance_to_the_next_conduction_band_eV": 0.0, "hole_mass_mₑ": 0.67, "hole_masses_by_direction_mₑ": {"at 19° from [10−1]": 0.26, "at 33° from the normal to the bc plane": 2.0, "along b": 8.1}, "hole_density_of_states_mass_mₑ": 1.8, "effective_density_of_valence_states_at_300_K_per_cm3": 5.9e+19, "valence_top_at": "zone-boundary point k = (0.5, 0.5, 0)", "distance_to_the_next_valence_band_eV": 0.0}, "ground_state": {"method": "r²SCAN+rVV10", "program": "dft", "energy_above_hull_meV_per_atom": 0, "magnetic_order": "none"}, "notes_on_the_results": {"notes": ["Two bands meet at the valence top, to within 5 meV.", "The remaining notes are on the crystal's structure and ground state.", "The ground state's band edges weren't searched for again with spin–orbit coupling, so its gap with that may be too wide."]}, "run_times": {"this_property": ["r²SCAN+rVV10 single point with band energies, 7 runs (40 atoms, 24 k-points): from 38 s (bands at 2 k-points) to 7.5 min (bands at 320 k-points) on 16 vCPUs, summing to 24 min.", "BoltzTraP2, band interpolation and Boltzmann transport (40 atoms, 6 bands, 627 irreducible k-points): 6 s on 4 vCPUs (AMD EPYC).", "Together these used 6.4 vCPU-hours."]}}